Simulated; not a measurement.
{"formula": "Ni5Al3Si2", "space_group": "Cmcm", "property": "optical response and colour of a metal", "method": {"name": "r²SCAN", "program": "dft", "known_error": "In our tests on 21 metals, its reflectance near 633 nm missed the measured one by 4 percentage points in the median, but by 19 to 28 in copper, TiN and AuAl₂, and in an earlier test by 38 in VN."}, "notes": ["The spectrum is that of independent particles, without local fields or spin–orbit coupling. The free electrons' damping isn't calculated, but taken as 0.1 eV. The transitions between bands are smeared by 0.1 eV, and their lifetimes, which would smooth peaks and dips, are left out.", "A reflectance is a flat surface's at normal incidence, and the colour is that of its mirror reflection in daylight. They and ε are means over polarisations. The film is free-standing and has that mean ε, and the sunlight is AM1.5G. The sphere is far smaller than the wavelength, and a value for a range is a mean over photon energy.", "The lowest plasmon is taken as the first energy at which ε₁ rises through zero with an ε₂ under 2, or under 5 if that zero is sharp. The strongest peak of energy loss can lie far higher. Over 8 eV ε₁ often grazes zero, so the plasmon can be many eV wide, and another zero could have counted. Its energy hasn't been tested against measurement."], "structure": {"cell": {"a": 3.784, "b": 11.869, "c": 10.815}, "sites": [["Ni", "4c", 0, 0.338, 0.25], ["Ni", "8f", 0, 0.1585, 0.1348], ["Ni", "8f", 0, 0.4819, 0.6353], ["Al", "4a", 0, 0, 0], ["Al", "8f", 0, 0.3315, 0.0192], ["Si", "4c", 0, 0.7116, 0.25], ["Si", "4c", 0, 0.9602, 0.25]], "relaxed_in": "r²SCAN", "starting_structure": "a guess, made by putting other elements into a known structure and scaling its cell"}, "values": {"unscreened_plasma_energy_of_free_electrons_eV": 4.69, "least_unscreened_plasma_energy_over_polarisations_eV": 3.04, "polarisation_of_plasmon_and_onset": "along a", "lowest_plasmon_eV": 18.78, "interband_onset_eV": null, "reflectance_percent": {"450 nm": 39, "550 nm": 41, "633 nm": 50, "650 nm": 52}, "permittivity_at_633_nm": {"ε1": -2.4, "ε2": 11}, "interband_ε2": {"0.5 eV": 41, "0.75 eV": 35, "1 eV": 30, "1.25 eV": 25, "1.5 eV": 17, "2 eV": 11, "3 eV": 11, "5 eV": 12}, "plasmonic_quality_−ε1/ε2_at_633_nm": 0.21, "colour_CIELAB": {"L*": 71, "a*": 5, "b*": 4, "C*": 6}, "sunlight_absorbed_by_an_opaque_piece_percent": 44, "daylight_through_a_10_nm_film_percent": 39, "width_of_hyperbolic_range_eV": 0.0, "absorption_of_a_small_sphere_in_water_um2_per_um3": {"400 to 700 nm": 19, "700 to 1350 nm": 6.5}, "mean_interband_ε2_from_800_to_2500_nm": 29}, "ground_state": {"method": "r²SCAN", "program": "dft", "energy_above_hull_meV_per_atom": 30, "magnetic_order": "none"}, "notes_on_the_results": {"notes": ["The free electrons' plasma energy is 4.69 eV (6.4 along a, 4.0 along b and 3.0 along c). The plasmon is given for light polarised along a, where the crystal conducts best. That polarisation's ε₁ first rises through zero at 2.22 eV, but with an ε₂ of 8.7 that is too damped to count as a plasmon. The lowest zero that is sharp, or has little loss, is the plasmon at 18.78 eV.", "For light polarised along a, the ε₂ of the transitions between bands is already over 1 at 0.3 eV, the lowest energy that is looked at, so no onset is given. A clear window, in which it stays under 1 just above the plasmon, is looked for only where the plasmon lies under 5 eV.", "At 633 nm, by axis, ε is −5.3 + 9.9i along a, 2.1 + 11i along b and −4.0 + 13i along c. Depending on the polarisation, it reflects 56% along a, 41% along b and 54% along c, a contrast of 15 points.", "The absorption of a small sphere of it in water has no strong, clear peak between 0.5 and 5 eV, but rises to 39 μm² per μm³ by 5 eV. The sphere's plasmon needs ε₁ near −3.5 and a small ε₂.", "From 0.58 eV to 1.12 eV, ε₁ is negative for one polarisation and positive for another, and that is the widest of several such stretches. But to count as hyperbolic it has to be larger in size than ε₂ in both, and no such range is 0.05 eV wide. Within that stretch it comes nearest at 0.72 eV, where ε is −73 + 39i along a, −19 + 34i along b and 12 + 47i along c."]}, "run_times": {"this_property": ["r²SCAN single point with independent-particle optics (20 atoms, 288 k-points, 144-point k-mesh for the optics, 239 bands, k·p interpolation between the k-points): 2.6 min on 16 vCPUs (Intel Xeon)."]}}